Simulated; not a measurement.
{"formula": "B3N3Cl6", "space_group": "R3", "property": "band gap", "method": {"name": "HSE06, without phonons or spin–orbit coupling, but for the values that name the coupling", "program": "dft", "known_error": "In our tests on crystals of molecules or rare-gas atoms, HSE06's gap was 2 to 4.6 eV narrower than our G₀W₀'s and 3.8 narrower than one measured band gap, though 0.3 above one edge of absorption."}, "notes": ["HSE06's band edges were sought on its k-mesh, at points where the ground state's bands lie at or near their edges, and where its own levels pointed to a narrower gap. So a place that symmetry doesn't fix is usually taken from those bands, and is only rough.", "Coordinates of k are in the reciprocal axes of the conventional cell."], "values": {"band_gap_eV": 4.13, "gap_type": "indirect", "valence_top_at": "near k = (0, 0, 0.1)", "conduction_bottom_at": "zone-boundary point k = (0, 1, 0.5)", "least_direct_gap_eV": 4.19, "least_direct_gap_at": "near k = (0, 0, 0.1)", "band_gap_with_spin_orbit_eV": 4.13}, "structure": {"cell": {"a": 8.767, "c": 9.835}, "sites": [["B", "9b", 0.0657, 0.8755, 0], ["N", "9b", 0.1821, 0.063, 0.9993], ["Cl", "9b", 0.0674, 0.263, 0.6651], ["Cl", "9b", 0.1423, 0.7266, 0.0046]], "relaxed_in": "r²SCAN+rVV10", "starting_structure": "a measured one from the Crystallography Open Database"}, "ground_state": {"method": "r²SCAN+rVV10", "program": "dft", "energy_above_hull_meV_per_atom": 309, "band_gap_eV": 2.91, "magnetic_order": "none"}, "notes_on_the_results": {"notes": ["Spin–orbit coupling doesn't change the gap in r²SCAN on this structure, and so is taken not to change HSE06's.", "The remaining notes are on the crystal's structure and ground state.", "Its volume ends 6% smaller than in the measured structure from which it began. The calculation leaves out thermal and zero-point expansion."]}, "run_times": {"this_property": ["HSE06 single point with band energies (12 atoms, 54 k-points, bands at 3 k-points): 31 s on 16 vCPUs (Intel Xeon).", "r²SCAN single point, 2 runs (12 atoms): 11 s (54 k-points) and 15 s (196 k-points) on 4 vCPUs (Intel Xeon).", "r²SCAN single point with band energies, 3 runs (12 atoms, 54 k-points): from 9 s (bands at 7 k-points) to 25 s (bands at 62 k-points) on 4 vCPUs (Intel Xeon), summing to 44 s.", "r²SCAN+SOC single point with band energies (12 atoms, 54 k-points, with a search for the band edges over many further k-points): 17 s on 16 vCPUs (Intel Xeon).", "Together these used 17 vCPU-minutes.", "Of these, the runs added for a study of the band edges with spin–orbit coupling (methods run: r²SCAN, r²SCAN+SOC) used 9.2 vCPU-minutes.", "A calculation may also rest on runs that weren't added for it."]}}